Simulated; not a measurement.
{"formula": "K3SbS3", "space_group": "P2_13", "property": "lattice thermal conductivity", "of": {"temperature_K": 600}, "method": {"name": "the phonons' Boltzmann equation with three-phonon, four-phonon and isotope scattering, and wave-like tunnelling between branches, on forces from r²SCAN+rVV10", "program": "The DFT code, phono3py 4.13 and FourPhonon 1.3, with our own scripts for the force constants", "known_error": "In our tests near 300 K, some in PBEsol, crystals that were too anharmonic for this method or had imaginary modes came out at 0.3 to 4 times the measured value."}, "notes": ["The crystal is taken as perfectly ordered, and any mixing of its elements on one kind of site, as in a solid solution, would usually lower the conductivity, and greatly if their masses differ widely.", "An element's sites are numbered in the order in which the structure lists them.", "Wavevectors q are in the reciprocal axes of the conventional cell.", "The values leave out spin–orbit coupling.", "The remaining notes are on the crystal's structure and ground state.", "The gap in r²SCAN+rVV10 is typically 20 to 30% too narrow, by our tests."], "caution": "Some of these results are doubtful; see the notes after them.", "values": {"conductivity_W_per_m_K": null}, "structure": {"cell": {"a": 9.386}, "sites": [["K", "4a", 0.0611, 0.0611, 0.0611], ["K", "4a", 0.5669, 0.5669, 0.5669], ["K", "4a", 0.8226, 0.8226, 0.8226], ["Sb", "4a", 0.2805, 0.2805, 0.2805], ["S", "12b", 0.0321, 0.2537, 0.3511]], "relaxed_in": "r²SCAN+rVV10", "starting_structure": "a calculated one from the Materials Project"}, "ground_state": {"method": "r²SCAN+rVV10", "program": "dft", "energy_above_hull_meV_per_atom": 0, "magnetic_order": "none"}, "notes_on_the_results": {"notes": ["The conductivity isn't settled, since in displacements as large as thermal motion's at 600 K the cubic forces are 34.2% of the harmonic ones, and we trust force constants of the lattice at rest only up to 30%. The fitted force constants give no imaginary phonon.", "Its phonons' widths are on average 12.4% of their frequencies, where we trust this perturbation theory only up to 8%. Without four-phonon scattering, whose calculated rates are unsure once they are so high, the mean width would be 6.6%. The solution itself came to 0.35 W/(m K), as a mean over directions. That and the figures below may be far off, and count as no values. In our tests, crystals that were too anharmonic mostly came out at 0.4 to 0.9 times their measured conductivities, but CuI at 4 times. The force constants were fitted to the forces in 50 randomly displaced supercells, with Born charges found by perturbation theory with r²SCAN.", "The heat capacity is 1.38 MJ/(m³ K). In displacements as large as classical thermal motion's, the cubic forces are 34% of the harmonic ones. The strongest bonds set that figure, which says little of a loosely held atom. Over all the modes, most of which carry little heat, the phonons' widths are on average 12.4% of their frequencies, and would be 6.6% without four-phonon scattering. Four-phonon collisions make 20% of the scattering of those that carry the heat.", "Half of the heat is carried by phonons below 25 cm⁻¹, and nine tenths below 63, in a spectrum that reaches 345 and whose widest gap runs from 218 to 297. Half is carried by free paths of over 5.6 nm, in modes that hold 0.46% of the heat capacity. Half is carried by phonons that are faster than 1.8 km/s, and half by those that live longer than 2.6 ps. These medians follow whichever modes still carry the heat, so more scattering can raise them.", "By frequency, in steps of 20 cm⁻¹ from zero, the shares of the heat are 33, 52, 5, 2, 1, 2 and 2%, with 4% above 140. By branch, counted from the lowest at each wavevector, the first 6 carry 37, 25, 22, 3, 2 and 0%, and the other 78 together 12%.", "These are the 8 modes with the largest shares of the heat on this mesh of 125 wavevectors, each with its number of equivalent wavevectors, its frequency, speed and lifetime, and their joint share: branch 1 at q = (1/5, 0, 0), ×6, 13 cm⁻¹, 1.9 km/s, 14 ps, 13.4%; branch 2 at q = (1/5, 0, 0), ×6, 14 cm⁻¹, 1.9 km/s, 10 ps, 10.1%; branch 1 at q = (1/5, 1/5, 0), ×12, 19 cm⁻¹, 1.8 km/s, 6.4 ps, 9.8%; branch 3 at q = (1/5, 1/5, 0), ×12, 34 cm⁻¹, 2.8 km/s, 2.4 ps, 9.2%; branch 3 at q = (1/5, 0, 0), ×6, 25 cm⁻¹, 3.2 km/s, 2.6 ps, 7.5%; branch 2 at q = (1/5, 1/5, 0), ×12, 20 cm⁻¹, 1.9 km/s, 2.7 ps, 4.8%; branch 3 at q = (1/5, 1/5, 1/5), ×8, 39 cm⁻¹, 2.3 km/s, 1.9 ps, 2.8%; branch 1 at q = (2/5, 1/5, 1/5), ×24, 32 cm⁻¹, 1.5 km/s, 1.8 ps, 2.7%. The modes nearest Γ also stand for the longer waves that the mesh misses, so their shares, and those of the lowest frequencies, depend on the mesh. The four-phonon rates are sampled at random, so the lifetime and share of a mode that is scattered mostly that way can be far off.", "It would be 13% higher without four-phonon scattering, the same with one isotope of each element, and the same by relaxation times, which treat every collision as resisting the flow. Tunnelling between modes gives 55% of it, or 0.19 W/(m K), which is left out of the shares of the heat above. Our own correction for the longest sound waves, which phono3py's mesh samples poorly, gives 10% of the conductivity. In grains of 100 nm, whose walls scatter every phonon, it is 0.33 W/(m K), or 94% as much. That includes 0.19 W/(m K) of tunnelling, which was calculated again with the walls' scattering added to the modes' widths. Of the heat in those grains, tunnelling aside, half is carried below 26 cm⁻¹ and nine tenths below 73, and the lowest three branches carry 82%. Tunnelling isn't calculated again for the mean values without four-phonon scattering and with one isotope of each element, but is held at 0.19 W/(m K).", "By the fitted force constants, the lowest optical mode at Γ is 46 cm⁻¹, with 59% of its kinetic energy on Sb, 24% on S and 17% on K; and the lowest mode of the waves that double the cell, at X, is 32 cm⁻¹, moving the atoms mostly across the wavevector, with 43% of its kinetic energy on Sb, 29% on K (11% on K2) and 28% on S. Under 40 cm⁻¹ the fit can be off by tens of cm⁻¹, and can hide a weak instability. A mode can be low because its atoms are heavy, so these shares needn't show which atom is held most loosely.", "At 600 K its phonons are strongly damped. Heat then also shifts their frequencies, which is left out, and can change the value by a third or more.", "A separate calculation of its harmonic spectrum, by frozen waves, found no imaginary mode at its own wavevectors."]}, "run_times": {"this_property": ["Drawing of randomly displaced supercells: 2 s on 4 vCPUs (AMD EPYC).", "r²SCAN+rVV10 single point, 54 runs: from 12 s (84 atoms, 4 k-points) to 81 s (140 atoms, 2×2×2 k-mesh) on 16 vCPUs (AMD EPYC), summing to 26 min.", "r²SCAN DFPT permittivity and Born charges with their ground state (28 atoms, 3×3×3 k-mesh, further k-points of its own for the field's response): 23 s on 16 vCPUs (AMD EPYC).", "phono3py and FourPhonon, phonon Boltzmann transport with three-phonon scattering and randomly sampled four-phonon processes, after a fit of force constants to given forces (28 atoms, 125 three-phonon q-points): 2.3 min on 16 vCPUs (AMD EPYC).", "Together these used 7.7 vCPU-hours."]}}